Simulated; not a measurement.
{"formula": "CaNi(SeO4)2", "space_group": "R-3", "property": "lattice thermal conductivity", "of": {"temperature_K": 300}, "method": {"name": "harmonic phonons by finite displacements in r²SCAN+U", "program": "Our DFT code for the forces and phonopy 4.13 for the interpolation, with our own scripts for the force constants and sums", "known_error": "In our tests of r²SCAN, 11 of 136 crystals with a measured structure had an imaginary mode, and in 7 crystals whose lowest mode was at 20i to 73i cm⁻¹, VASP's lay within 9 cm⁻¹ of it."}, "notes": ["The remaining notes are on the crystal's structure and ground state.", "In our tests on oxides of divalent Mn or Ni, the gap in r²SCAN with a U was mostly too narrow, by up to 1.8 eV.", "r²SCAN+U can choose the wrong magnetic order, or give one to a crystal that really has none."], "caution": "Some of these results are doubtful; see the notes after them.", "values": {"conductivity_W_per_m_K": null}, "structure": {"cell": {"a": 4.87, "c": 21.099}, "sites": [["Ca", "3a", 0, 0, 0], ["Ni", "3b", 0, 0, 0.5], ["Se", "6c", 0, 0, 0.2465], ["O", "6c", 0, 0, 0.3246], ["O", "18f", 0.0046, 0.3282, 0.7748]], "relaxed_in": "r²SCAN+U (U = 2.4 eV on Ni)", "starting_structure": "a calculated one from the Alexandria database"}, "ground_state": {"method": "r²SCAN+U", "program": "our DFT code", "energy_above_hull_meV_per_atom": 91, "magnetic_order": "ferromagnetic", "kind_of_order_is_decided_in_this_method": false}, "notes_on_the_results": {"notes": ["No conductivity was calculated, since the Boltzmann equation needs every phonon to be real.", "There are imaginary modes at 4 of the 4 wavevectors that were calculated. The lowest calculated mode is 63i cm⁻¹ at Γ. It has 62% of its kinetic energy on Ca and 35% on O, and moves the atoms mostly perpendicular to c. Ca moves furthest. So the crystal would distort at 0 K, unless zero-point motion prevents it. Heat can make such a structure stable, which harmonic phonons can't show.", "The remaining notes are on the crystal's structure and ground state.", "The magnetic order is undecided, since the lowest states are too close to rank with confidence.", "The gap depends on the order: in r²SCAN+U and on the same k-points, another state, with opposed spins and no net moment, has a gap that is 0.06 eV wider."]}, "run_times": {"this_property": ["Our DFT code, r²SCAN+U single point (12 atoms, 128 k-points, spin-polarised): 19 s on 4 vCPUs (AMD EPYC).", "Our DFT code, r²SCAN+U single point, 59 runs (spin-polarised): from 13 s (12 atoms, 128 k-points) to 43 s (24 atoms, 64 k-points) on 16 vCPUs, summing to 28 min.", "Our DFT code, PBEsol+U single point, 2 runs (12 atoms, spin-polarised): 9 s (81 k-points) and 21 s (320 k-points) on 4 vCPUs (AMD EPYC).", "Our DFT code, PBEsol+U relaxation (12 atoms, 81 k-points, spin-polarised, 6 steps): 15 s on 4 vCPUs (AMD EPYC).", "Our DFT code, PBEsol+U single point with band energies, 2 runs (12 atoms, 320 k-points, spin-polarised): 11 s (bands at 70 k-points) and 11 s (bands at 34 k-points) on 16 vCPUs (AMD EPYC).", "Our DFT code, PBEsol+U single point with band energies (12 atoms, 320 k-points, bands at 7 k-points, spin-polarised): 19 s on 4 vCPUs (AMD EPYC).", "Our DFT code, PBEsol+U DFPT permittivity and Born charges with their ground state (12 atoms, 81 k-points, further k-points of its own for the field's response, spin-polarised): 23 s on 16 vCPUs (AMD EPYC).", "phonopy, phonon spectrum and thermal properties from given force constants (12 atoms): 5 s on 4 vCPUs (AMD EPYC).", "phonopy, phonon density of states from given force constants (12 atoms): 3 s on 4 vCPUs (AMD EPYC).", "Together these used 7.8 vCPU-hours."]}}